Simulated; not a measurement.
{"formula": "BeCdSn2As4", "space_group": "I-42m", "property": "quasiparticle band gap", "method": {"name": "G₀W₀ from r²SCAN, without phonons or spin–orbit coupling, but for the values that name the coupling", "program": "dft", "known_error": "In our tests on 16 semiconductors with heavy atoms, none an oxide, G₀W₀ from r²SCAN missed the measured band gap by 0.2 eV on average without spin–orbit coupling, and by 0.13 with it."}, "notes": ["For the gap with spin–orbit coupling, each band edge is moved as the coupling moves it in r²SCAN.", "The DFT code gives the quasiparticle levels, and our own scripts extrapolate them in plane waves and k-points and interpolate them onto a denser mesh of k-points.", "Coordinates of k are in the reciprocal axes of the conventional cell."], "caution": "Some of these results are doubtful; see the notes after them.", "values": {"band_gap_eV": 0.67, "gap_type": "direct, or nearly so", "valence_top_at": "Γ", "conduction_bottom_at": "Γ", "least_direct_gap_eV": 0.67, "numerical_error_eV": 0.06, "quasiparticle_weight_at_valence_top": 0.73, "quasiparticle_weight_at_conduction_bottom": 0.74, "gap_between_the_same_states_in_r²SCAN_eV": 0.35, "gap_between_the_same_states_with_bare_exchange_eV": 5.0, "band_gap_with_spin_orbit_eV": 0.57, "least_direct_gap_with_spin_orbit_eV": 0.57}, "structure": {"cell": {"a": 5.879, "c": 11.437}, "sites": [["Be", "2a", 0, 0, 0], ["Cd", "2b", 0, 0, 0.5], ["Sn", "4d", 0, 0.5, 0.25], ["As", "8i", 0.2242, 0.2242, 0.1113]], "relaxed_in": "r²SCAN+rVV10", "starting_structure": "a calculated one from the Alexandria database"}, "ground_state": {"method": "r²SCAN+rVV10", "program": "dft", "energy_above_hull_meV_per_atom": 10, "band_gap_eV": 0.33, "band_gap_with_spin_orbit_eV": 0.23, "magnetic_order": "none"}, "notes_on_the_results": {"notes": ["G₀W₀ starts from r²SCAN without rVV10, whose gap on this structure is 0.34 eV.", "Other k-points, in another valley or along a flat band, lie so near an edge in energy that whether the gap is direct is too close to tell. Taken at face value, the conduction band is 0.04 eV higher at the zone-boundary point k = (0.5, 0.5, 0) than at Γ.", "On 64 k-points, with the screening and the empty bands cut off at 100 eV, G₀W₀'s gap is an unconverged 0.64 eV. Extrapolating the mesh, from 32 and 64 points, changes that by +0.04 eV. Extrapolating the basis, by runs with harder PAW files and cutoffs of up to 260 eV on a coarser mesh, and by a remainder that is fitted to higher cutoffs in small cells, changes it by −0.01 eV. The numerical error is about ±0.06 eV, mostly from the basis.", "With the coupling, r²SCAN's least direct gap is 0.25 eV. Its bands are taken not to be inverted, since the states on the gap's two sides don't exchange their weights on the elements."]}, "run_times": {"this_property": ["G₀W₀@r²SCAN quasiparticle energies with their ground state, 5 runs (8 atoms): from 12 s (4 k-points, 504 bands, 100 eV screening cutoff) to 79 s (4 k-points, 1,945 bands, 260 eV screening cutoff) on 4 vCPUs (Intel Xeon), summing to 3.0 min.", "G₀W₀@r²SCAN quasiparticle energies with their ground state (8 atoms, 4×4×4 k-mesh, 504 bands, 100 eV screening cutoff): 21 s on 16 vCPUs (AMD EPYC).", "r²SCAN+rVV10 single point with band energies (8 atoms, 147 k-points, bands at 10 k-points): 17 s on 4 vCPUs (Intel Xeon Platinum 8488C).", "r²SCAN single point, 2 runs (8 atoms): 9 s (75 k-points) and 13 s (200 k-points) on 4 vCPUs (AMD EPYC).", "r²SCAN single point with band energies, 3 runs (8 atoms, 147 k-points): from 10 s (bands at 7 k-points) to 20 s (bands at 70 k-points) on 4 vCPUs (AMD EPYC), summing to 42 s.", "r²SCAN+SOC single point with band energies (8 atoms, 75 k-points, with a search for the band edges over many further k-points): 13 s on 16 vCPUs (AMD EPYC).", "r²SCAN+SOC single point with band energies (8 atoms, 75 k-points, bands at 7 k-points): 13 s on 4 vCPUs (Intel Xeon 6975P-C).", "r²SCAN single point with band energies (8 atoms, 75 k-points, bands at 7 k-points): 6 s on 4 vCPUs (Intel Xeon 6975P-C).", "Together these used 28 vCPU-minutes."]}}